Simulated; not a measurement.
{"formula": "Li2MgSi", "space_group": "P-43m", "property": "point defect", "of": {"defect": "Zn on Li's site", "site": ["Li", "1a", 0, 0, 0]}, "method": {"name": "r²SCAN supercell at one k-point, searched from several starting structures in PBEsol, corrected for its size, and set against HSE06's band edges", "program": "VASP 6.6.1, with our DFT code for the band edges and the permittivity, and pydefect 0.10.1 for the correction"}, "notes": ["Aligned by the mean electrostatic potential, HSE06's valence-band top lies 0.18 eV below r²SCAN's, and its conduction-band bottom 0.04 eV below r²SCAN's, whose gap is 0.36 eV with the supercell's settings. Unless it is said below, a deep level stays put while those edges move, so its depth changes by that edge's shift.", "Only the nearest neighbours are listed, so longer bonds may be left out.", "The remaining notes are on the crystal's structure and ground state.", "A real form can lie above another if it is made at high pressure or temperature. DFT can also misrank two forms, as r²SCAN puts rutile above anatase, and hcp Co above bcc."], "caution": "Some of these results are doubtful; see the notes after them.", "values": {"host_band_gap_eV": 0.49, "stable_charges": [1, 0], "transition_levels": [{"charges": "+1/0", "above_valence_band_eV": 0.48, "below_conduction_band_eV": 0.02, "kind": "shallow donor"}], "formation_energy_with_fermi_level_at_valence_band_top_eV": {"+1": 0.38, "0": 0.86}, "formation_energy_with_fermi_level_in_mid_gap_eV": 0.63, "growth_for_these_energies": {"favours_the_defect": "most", "chemical_potentials_from_elements_at_0_K_eV": {"Zn": -0.24, "Li": -0.26}, "in_equilibrium_with": ["solid Mg₂Si from the Materials Project", "solid LiMg₂Zn₃ (structure by analogy)", "solid Li₂ZnSi from the Materials Project"]}}, "structure": {"cell": {"a": 6.348}, "sites": [["Li", "1a", 0, 0, 0], ["Li", "3d", 0.5, 0, 0], ["Li", "4e", 0.227, 0.227, 0.227], ["Mg", "1b", 0.5, 0.5, 0.5], ["Mg", "3c", 0, 0.5, 0.5], ["Si", "4e", 0.7526, 0.7526, 0.7526]], "relaxed_in": "r²SCAN", "starting_structure": "a calculated one from the Materials Project"}, "ground_state": {"method": "r²SCAN", "program": "our DFT code", "energy_above_hull_meV_per_atom": 7, "magnetic_order": "none"}, "notes_on_the_results": {"notes": ["Charges from +1 to −1 were calculated, in a supercell of 64 atoms whose images lie 11.0 Å apart. There, at one mean-value k-point, away from Γ, VASP relaxed twelve defect structures with PBEsol, and then, with r²SCAN, the best at each charge that the defect held. A relaxation stops, often at its first step in the second functional, once it is predicted to gain under 4 meV more in the first or 8 meV in the second, and that gain is counted. One that runs out of steps may have up to 50 meV left. The size correction (after Kumagai and Oba) uses a static permittivity of 25, from our DFT code's perturbation theory with r²SCAN. That functional gives this crystal a direct gap of only 0.46 eV, so the permittivity is a rough one, from a coarse k-mesh that avoids the points of high symmetry. Of three sites it is on the one that is lowest at a charge of +1, by 0.11 and 0.59 eV in PBEsol. Its other charges were started only there, and on another site its levels may differ.", "The level (+1/0) is shallow: no deeper state of its electron was found by a search that began in PBEsol, and a hydrogen-like model with a calculated band mass of 0.82 free-electron masses binds it by roughly 0.018 eV.", "At a charge of +1, it has 4 Li at 2.54 Å and 4 Si at 2.66 Å, where Li had 4 Li at 2.50 Å and 4 Si at 2.72 Å.", "At a charge of −1 the extra electrons spread widely from each of the search's usual starting structures that settled in PBEsol, whose conduction band lies too low. So four distorted starting structures were relaxed again at a k-point where that band lies 0.63 eV higher. None gave a settled structure with those electrons localised in the gap. A DX centre isn't ruled out.", "The remaining notes are on the crystal's structure and ground state.", "The crystal lies 7 meV per atom above another structure of this formula, one from our own calculations in space group P6_3mc.", "In r²SCAN, a gap as narrow as this crystal's is often half the real one, or less."], "on_the_method": {"known_error": "Twenty donors' levels were 0.15 eV from measured ones on average, but the seven deeper than 0.1 eV were 0.4 off and the worst 1.4; formation energies were 0.5 eV off for Schottky and Frenkel pairs, nearly all in halides, and a like calculation of neutral oxygen vacancies was 0.8 eV off."}}, "run_times": {"this_property": ["Our DFT code, r²SCAN single point (16 atoms, 54 k-points): 8 s on 4 vCPUs (AMD EPYC).", "Our DFT code, HSE06 single point with band energies (16 atoms, 54 k-points, bands at 2 k-points): 37 s on 16 vCPUs (AMD EPYC).", "Our DFT code, r²SCAN single point with band energies (16 atoms, 5×5×5 k-mesh, bands at 4 k-points): 8 s on 4 vCPUs (AMD EPYC).", "Our DFT code, r²SCAN DFPT permittivity and Born charges with their ground state (16 atoms, 32 k-points): 2.0 min on 4 vCPUs (AMD EPYC).", "Our DFT code, r²SCAN DFPT Γ-point phonons with their ground state (16 atoms, 32 k-points): 2.8 min on 16 vCPUs (AMD EPYC).", "pydefect, finite-size charge corrections, 11 runs: 2 s each on 4 vCPUs (AMD EPYC), summing to 22 s.", "Its runs, timed or not, include those on the perfect crystal, and any on an element, but not those behind its hull of competing phases."]}}